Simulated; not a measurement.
{"film": "amorphous In–Sn–Zn oxide (In:Sn:Zn = 1:1:1)", "defect": "one added H", "series": "Added H atoms in amorphous In–Sn–Zn oxide (In:Sn:Zn = 1:1:1), from site to site", "method": "Plane-wave PAW DFT in our DFT code, at the one k-point (¼, ¼, ¼) and at the film's own fixed lattice. r²SCAN found the structures, with the middle of a smooth cutoff at 330 eV in the searches and then at 540 eV. HSE06, DD-PBE0 and HISS are single points at those structures, at 510 eV. DD-PBE0 has 1/ε∞ = 0.256 of exact exchange, by the film's calculated ε∞, and HISS is a double range-separated hybrid. An even number of electrons was relaxed without spin, and then tested for a lower magnetic state in r²SCAN, but in the hybrids only at saddles with a narrow gap. \"HSE06, relaxed\" is no single point, but has each structure converged again in HSE06. At each charge DFT relaxed starting structures about the site, and for a full shell that stayed there a learned potential proposed more. The lowest form at the site was taken, which needn't be the lowest in the cell. Where hops were searched, it then settled, step by step, into any lower minimum that it reaches with its electrons kept, either over less than 0.2 eV or, if that minimum is no hop away, by a way no higher than its lowest hop. Values are for the settled form unless they say otherwise. H was searched throughout one sphere, of radius 3.5 Å about an O, so its forms lie at different places. At +1 it's a hydroxyl. At −1 it was searched as H⁻ on metal, and separately as a hydroxyl beside two electrons that metals trap within 4.2 Å of the H, and a level takes the lower of those in each method unless it says otherwise. That second search mostly began by drawing two metals together as the O between them made way, or by making room for a lone pair on any Sn, Sb or Ge. It had no learned potential, hops or settling, so how fast its form arises is unknown, and charge 0 wasn't started from it. A formation energy has the Fermi level at the conduction edge, counts O from ½O₂ and H from ½H₂ at rest, and has Kumagai and Oba's correction for a charge's images. A level (q/q′) is the Fermi level at which those charges tie. Levels are counted from the same method's conduction edge in the perfect cell, with its atoms at rest, so a negative one is in the gap and a positive one in the band. That edge is at Γ, from a 2×2×2 mesh. Electrons that spread over more than a quarter of the atoms are the band's, and give no value. Atoms' shares and charges, lengths and harmonic wavenumbers are r²SCAN's. A free energy adds the ideal gas and three modes for each atom that comes or goes, and no other change in the film's vibrations or edges. To see whether the glass itself had relaxed, each full shell's form was undone, with any missing O put back in the best of up to 25 holes. A form one hop away wasn't, and may include such a gain. It's the end of one of the lowest few hops, and others may end lower. A metal counts as bonded to O and to H within 2.65 and 2.45 Å for In, 2.6 and 2.35 Å for Sn and 2.5 and 2.25 Å for Zn. A bond to O is broken or made if it passes that by 0.15 Å on both sides. Coordinates are in Å from the O, the vacant site, the H or the middle of two H.", "film's_making": "The film is modelled by 6 cubic and periodic cells of 150 atoms, with no surface and no hydrogen of their own. They're fully oxidised (In at +3, Sn at +4, Zn at +2), so no cation dopes them, and they have no carriers. A learned potential cooled each from a melt, at 30 K/ps from 1,900 to 700 K, at no pressure. Its cations began mixed at random, and cells so small can't show whether they would separate. 1 more of this film's cells was dropped for beginning to crystallise. r²SCAN relaxed the cells to zero pressure, though a cube keeps a shear stress, mostly of 1 to 2 GPa, and aged them: it put a vacancy (neutral, and +2) or a proton at each O, or a hydride beside each metal atom, relaxed, undid that and relaxed again, and kept forms that were over 0.04 eV lower with no O–O or metal–metal bond. A wider search can still find lower ones. A sputtered or ALD film isn't made so, and its structure may differ.", "known_errors": "A random sample of defects was repeated, across some tens of amorphous oxides of In or Sn with various other cations. At the same structures, 34 r²SCAN levels differed in VASP by 0.03 eV, and 70 formation energies by 0.05 (root mean squares; 2 and 4% of the gap). From each method's conduction edge, 136 levels lay on average 0.53 eV higher in r²SCAN than in the RPA with G₀W₀'s edge, and 0.38 higher in HSE06 (20 and 14% of G₀W₀'s gap). DD-PBE0's and HISS's differed from the RPA's by 2 and 4% of it (root mean squares), though their gaps are 19 and 23% wider. None of those was a one-electron level, or that of a hydroxyl's own search. At 16 sites in ten oxides with other cations than In, Ga and Zn, about 50% more starts were added to r²SCAN's search for a hydroxyl at −1. Fourteen kept their energy within 0.05 eV. One came out 0.09 eV higher, and one 0.74 lower, which lowers its level by about a third of r²SCAN's gap. The following tests are of the same methods in amorphous In–Ga–Zn oxides. At 34 sites r²SCAN's search was repeated with twice the effort and another seed. Of their 60 forms, 49 kept their energy within 0.05 eV. Seven came out lower, by up to 0.4 eV (about 30% of r²SCAN's gap), and four higher, by up to 0.75. Forms in five compositions were relaxed again in cells eight times as large, in r²SCAN at the lower cutoff and with no new search. Some bare vacancies then gave their electrons to the band, and fell by 0.4 to 1.5 eV (30% of r²SCAN's gap or more), so the small cell can hold forms that a film wouldn't. They were all three neutral ones whose filled level lay within 0.3 eV of the conduction edge, three of 13 from there to 0.7, and seven of nine at +1 within 0.6, but none of 13 deeper forms. With electrons kept at the defect, 39 levels moved by 0.05 eV (root mean square; 4% of that gap), and 81 formation energies by 0.06, but 20 others, in which more than five atoms move over 0.5 Å, by 0.18 (15%). Those tests were made before the hydroxyl was searched at −1. With about twice the starts its energy stayed within 0.05 eV at 17 of 24 sites, fell at six, by up to 0.3 eV (about 25% of r²SCAN's gap), and rose at one, by 0.4. A site then also starts from the whole cell's other minima, which lowered about one in eight, by a median of 0.3 eV and up to 1.2. Others may be missed by as much. In cells eight times as large, 20 forms with two electrons trapped beside one H were relaxed again too. Five of the nine whose filled level lay over r²SCAN's conduction edge or within 0.3 eV of it gave them to the band, but none of 11 deeper ones. With their electrons kept, their levels moved by 0.05 eV (root mean square; 3% of r²SCAN's gap). With the hydroxyl, 13 r²SCAN levels differed in VASP by 0.02 eV (2% of the gap), and 11 lay on average 0.57 eV over the RPA's, HSE06's 0.36 over, DD-PBE0's 0.04 under and HISS's 0.06 over (19, 12, 1 and 2% of G₀W₀'s gap). The correction for images puts its whole charge at the H, which by a model of two point charges lowers its level by about 0.02 eV.", "lab_check": "Nothing that this method gives for defects in this film has been checked against measurements. Against six measured amorphous oxides with Sn or Mg, HSE06's gaps were on average 31% too narrow, and HISS's and DD-PBE0's 12 and 15% off (root mean squares). What follows is of the same method in oxides of In, Ga and Zn alone. We found no measured thermodynamic level or formation energy of this defect in an amorphous film, so those and their trends with composition are unchecked. r²SCAN and HSE06 make H a shallow donor in crystalline ZnO, In₂O₃ and β-Ga₂O₃, as H or muonium is observed to be, while DD-PBE0 and HISS put its (+1/−1) level 0.3 eV under β-Ga₂O₃'s conduction edge. In dense amorphous InGaZnO₄ each method makes the lowest H⁺ stabler than the lowest H⁻ up to the conduction edge, in all eight cells, and in HSE06 no neutral atom was stable at any of 58 sites, as measured carriers and muons imply. A hydroxyl beside two trapped electrons, which was searched after that check, is stabler than the cell's lowest H⁺ at the edge in one of them in DD-PBE0 and HISS, and in none in r²SCAN or HSE06. With no bar set, H⁻'s filled level there (at the 50 or so sites where it stood out from the valence band) was on average 27% shallower in HSE06 than a measured state that grows with H but may be OH's, and 3 to 6% deeper in HISS and DD-PBE0. Five of hydrogen's harmonic wavenumbers in crystalline ZnO and In₂O₃ were 5.3% from measured ones in r²SCAN (root mean square, with the stretches' anharmonicity taken out), which just misses our bar of 5%. HSE06's gap of amorphous InGaZnO₄ is 21% under measured ones, and DD-PBE0's and HISS's are 8 to 9% over.", "cell": {"atoms": "In20 Sn20 Zn20 O90", "side_Å": 12.37, "film's_density_g/cm³": 6.49}, "site": "cell 1, site 113, an O that was chosen at random, apart from its cell's others", "cell's_gap_eV": {"r²SCAN": 0.94, "HSE06": 1.99, "DD-PBE0": 2.75, "HISS": 2.98, "HSE06, relaxed": 2.05}, "calculated_static_permittivity_in_the_correction": 15.0, "charges": [{"charge": "+1", "starting_structures": "60, of which 6 went to another place or bonding", "hydrogen_is": "a hydroxyl", "hydrogen": [{"nearest_O_Å": 0.984, "next_O_Å": 1.8, "between_those_O_Å": 2.73, "nearest_O's_metals": "Zn at 1.92 Å (4 O), Zn at 2.09 Å (5 O), In at 2.32 Å (6 O)", "Bader_charge_e": 0.61}], "from_the_chosen_site_Å": 3.19, "film's_change": {"furthest_move": "Zn by 1.48 Å", "move_over_0.5_Å": "2 Zn and 1 O", "bonds_broken": "1 In–O, 1 Sn–O and 3 Zn–O", "bonds_made": "1 In–O and 3 Zn–O"}, "atoms_within_3.5_Å_xyz": "H 0.00 0.00 0.00; O 0.88 0.40 0.18; O -1.50 -0.94 0.32; Zn 2.24 -0.55 -0.78; Zn 1.19 -0.01 2.21; Zn -0.57 -2.35 1.17; O 0.24 -1.76 -2.04; Zn -1.64 -1.35 -1.70; In -2.09 1.28 1.34; O -0.55 0.78 2.69; O -1.08 2.71 0.14; In 1.11 2.69 0.40; O -2.10 0.46 -2.06; O 1.33 -2.19 1.86; In -1.28 2.31 -1.95; O 0.83 2.59 -1.84; O 2.23 1.72 2.02", "H's_wavenumbers_cm⁻¹": [3351, 1044, 864], "formation_energy_eV": {"r²SCAN": -1.27, "HSE06": -1.15, "DD-PBE0": -0.82, "HISS": -0.69, "HSE06, relaxed": -1.09}, "of_which_the_images'_correction_in_r²SCAN_eV": 0.08}, {"charge": "0", "searched_without": "any start from the hydroxyl beside trapped electrons, which with one electron may be a form too, and the lowest", "starting_structures": "2, of which 1 gave electrons to the conduction band", "hydrogen_is": "H on metal", "hydrogen": [{"nearest_O_Å": 2.221, "its_metals": "Zn at 1.75 Å (3 O), Zn at 1.76 Å (4 O), In at 2.10 Å (5 O)", "Bader_charge_e": -0.37}], "from_the_chosen_site_Å": 2.47, "film's_change": {"furthest_move": "In by 1.30 Å", "move_over_0.5_Å": "2 In, 2 Zn and 7 O", "bonds_broken": "6 In–O, 1 Sn–O and 4 Zn–O", "bonds_made": "5 In–O and 1 Zn–O"}, "formation_energy_eV": {"r²SCAN": 2.79, "HSE06": 3.09, "DD-PBE0": 3.13, "HISS": 2.85, "HSE06, relaxed": 2.62}}, {"charge": "−1", "searched_as": "H⁻ on metal", "starting_structures": "45, of which 20 gave electrons to the conduction band and 3 went to another place or bonding", "hydrogen_is": "H on metal", "hydrogen": [{"nearest_O_Å": 2.357, "its_metals": "Zn at 1.71 Å (3 O), Zn at 1.72 Å (4 O), In at 2.07 Å (5 O)", "Bader_charge_e": -0.45}], "from_the_chosen_site_Å": 2.43, "film's_change": {"furthest_move": "Zn by 1.36 Å", "move_over_0.5_Å": "2 Zn, 2 In and 7 O", "bonds_broken": "6 In–O, 1 Sn–O and 4 Zn–O", "bonds_made": "5 In–O and 1 Zn–O"}, "atoms_within_3.5_Å_xyz": "H 0.00 0.00 0.00; Zn -0.23 -1.38 -0.99; Zn 1.39 0.67 -0.78; In -1.54 -0.22 1.37; O 0.00 2.22 -0.78; O 1.66 -1.76 -0.89; O -1.14 -2.26 0.50; O 0.22 -0.62 2.65; O -2.79 0.50 -0.28; O 1.08 0.84 -2.75; O 1.32 2.00 2.02; O -1.28 -1.31 -2.56; O -1.51 1.69 2.20; O 2.90 -0.39 1.24; In -2.03 2.27 -1.36; In -0.38 3.12 1.18; O 3.03 1.62 -0.42", "H's_wavenumbers_cm⁻¹": [1398, 1272, 641], "highest_filled_Kohn–Sham_level_with_over_8%_on_H,_where_near_or_over_the_valence_edge_eV": {"r²SCAN": -1.02, "HSE06": -1.9, "DD-PBE0": -2.65, "HISS": -2.76, "HSE06, relaxed": -1.96}, "formation_energy_eV": {"r²SCAN": 1.8, "HSE06": 1.37, "DD-PBE0": 1.02, "HISS": 0.43, "HSE06, relaxed": 1.34}, "of_which_the_images'_correction_in_r²SCAN_eV": 0.07}, {"charge": "−1", "searched_as": "a hydroxyl beside two trapped electrons", "starting_structures": "142, of which 120 gave electrons to the conduction band and 2 went to another place or bonding. The structure given was relaxed from a minimum of another search in this cell", "hydrogen_is": "a hydroxyl", "hydrogen": [{"nearest_O_Å": 0.977, "next_O_Å": 1.82, "between_those_O_Å": 2.76, "nearest_O's_metals": "Zn at 2.00 Å (4 O), Sn at 2.07 Å (6 O)", "Bader_charge_e": 0.59}], "trapped_electrons": {"of_the_highest_filled_level": "Sn with 4 O has 18% (and gains 0.87 e), Sn with 5 O has 8% (and gains 0.32 e)", "closest_of_those_metals": "Sn–Sn at 2.72 Å, against 3.00 in the perfect film"}, "from_the_chosen_site_Å": 2.27, "film's_change": {"furthest_move": "O by 1.72 Å", "move_over_0.5_Å": "10 O, 1 Sn, 2 In and 2 Zn", "bonds_broken": "4 In–O, 6 Sn–O and 5 Zn–O", "bonds_made": "5 In–O, 2 Sn–O and 3 Zn–O"}, "atoms_within_3.5_Å_xyz": "H 0.00 0.00 0.00; O -0.32 -0.16 -0.91; O 1.09 0.44 1.39; Zn -0.76 1.71 -1.46; O -1.91 0.19 1.49; Sn 0.74 -1.70 -1.77; Sn 2.39 1.06 -0.11; Sn -0.34 -0.55 2.53; O 1.37 -2.33 0.05; O 1.06 2.33 -0.95; Sn -0.50 -2.71 0.89; O 2.51 -0.66 -1.45; Zn -1.88 2.09 1.32; O -2.25 2.55 -0.60; O -0.69 -3.25 -1.08", "H's_wavenumbers_cm⁻¹": [3454, 1088, 799], "trapped_electrons'_Kohn–Sham_level_eV": {"r²SCAN": -0.5, "HSE06": -1.19, "DD-PBE0": -1.91, "HISS": -1.89, "HSE06, relaxed": -1.25}, "formation_energy_eV": {"r²SCAN": 1.35, "HSE06": 0.98, "DD-PBE0": 0.63, "HISS": 0.32, "HSE06, relaxed": 0.95}, "of_which_the_images'_correction_in_r²SCAN_eV": 0.11, "relaxed_at_+1,_in_r²SCAN_at_the_lower_cutoff": {"over_the_form_given_at_+1_eV": 1.24, "film's_furthest_atom_from_its_first_place_Å": 1.16}}], "level_(+1/−1)_from_the_conduction_edge_eV": {"r²SCAN": 1.31, "HSE06": 1.06, "DD-PBE0": 0.72, "HISS": 0.5, "HSE06, relaxed": 1.02}, "that_level_with_each_form_at_−1_eV": {"searched as H⁻ on metal": {"r²SCAN": 1.54, "HSE06": 1.26, "DD-PBE0": 0.92, "HISS": 0.56, "HSE06, relaxed": 1.21}, "searched as a hydroxyl beside two trapped electrons": {"r²SCAN": 1.31, "HSE06": 1.06, "DD-PBE0": 0.72, "HISS": 0.5, "HSE06, relaxed": 1.02}}, "stable_charge_at_the_conduction_edge,_before_any_hop": {"r²SCAN": "+1", "HSE06": "+1", "DD-PBE0": "+1", "HISS": "+1", "HSE06, relaxed": "+1"}, "those_methods_agree_on_it": true, "notes": ["At charge +1, the film doesn't go back once the defect is undone, but in r²SCAN stays 0.29 eV over where it began.", "At charge 0, the program warns of gap_may_close in HSE06.", "In the first form at −1, the film doesn't go back once the defect is undone, but in r²SCAN stays 0.77 eV over where it began.", "In the second form at −1, the film doesn't go back once the defect is undone, but in r²SCAN stays 0.25 eV over where it began."], "note_on_the_runs": "A run of rough relaxations has up to four, with the time of all and the steps of the longest.", "run_times": ["rough r²SCAN relaxations of a search, in our DFT code, 73 runs (150 to 151 atoms): 71 to 2,605 s each on 4 vCPUs (AMD EPYC, Intel Xeon).", "relaxations with a learned potential, and not DFT, 2 runs (151 atoms): 6 to 8 s each on one shared H100.", "r²SCAN relaxation and single point, in our DFT code, 8 runs (150 to 151 atoms): 161 to 932 s each on 8 vCPUs (AMD EPYC, Intel Xeon).", "single points in HSE06, DD-PBE0, HISS, with the search for lower states, in our DFT code, 5 runs (150 to 151 atoms): 43 to 285 s each on one H100.", "HSE06 relaxation and single point, in our DFT code, 5 runs (150 to 151 atoms): 23 to 58 s each on one H100.", "r²SCAN force constants by finite differences, in our DFT code, 3 runs (151 atoms): 266 to 587 s each on 8 vCPUs (AMD EPYC, Intel Xeon).", "the molecule H₂ in each method, in our DFT code (2 atoms): 73 s on one H200.", "single points in r²SCAN, HSE06, DD-PBE0, HISS, with the search for lower states, in our DFT code (150 atoms): 114 s on one H100.", "single points in HSE06, with the search for lower states, in our DFT code (150 atoms): 37 s on one H100."]}